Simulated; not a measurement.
{"formula": "InVO4", "space_group": "Pnc2", "property": "Bader charges", "method": {"name": "r²SCAN, with Bader's analysis of the density", "program": "our DFT code", "known_error": "In our tests on over 100 crystals, our DFT code's and VASP's mean charges of an element differed by 0.01 e in the median, and by about 0.3 e at most, in perchlorates, where our DFT code's match a calculation with all the electrons."}, "notes": ["Sites are numbered by element in the order of the structure's list, and are given only where an element's atoms differ by 0.05 e or more.", "A Bader charge is not an oxidation state: in a salt it's usually smaller, and in an alloy it also counts how the atoms share the space.", "Our own script averages the atoms' charges, and gives any maximum of the density on a bond between two like atoms of a non-metal or metalloid to those atoms.", "The remaining notes are on the crystal's structure and ground state.", "In our tests on thirteen oxides of pentavalent V, the gap in r²SCAN was from 13% narrower than the measured one to 30% wider, and more often wider."], "values": {"mean_charges_e": {"In": 2.04, "V": 2.33, "O": -1.09}, "charges_of_unlike_sites_e": {"O1": -1.15, "O2": -1.04}, "mean_basin_volumes_Å3": {"In": 11.6, "V": 6.6, "O": 12.5}}, "structure": {"cell": {"a": 4.983, "b": 4.666, "c": 5.879}, "sites": [["In", "2a", 0, 0, 0], ["V", "2b", 0.5, 0, 0.3796], ["O", "4c", 0.2053, 0.1985, 0.2897], ["O", "4c", 0.35, 0.7393, 0.057]], "relaxed_in": "r²SCAN", "starting_structure": "a calculated one from the Alexandria database"}, "ground_state": {"method": "r²SCAN", "program": "our DFT code", "energy_above_hull_meV_per_atom": 60, "magnetic_order": "none"}, "notes_on_the_results": {"notes": ["The remaining notes are on the crystal's structure and ground state.", "The crystal lies 60 meV per atom above another structure of this formula, a measured one (COD 2106117) in space group Cmcm."]}, "run_times": {"this_property": ["Our DFT code, r²SCAN single point with Bader charges (12 atoms, 256 k-points): 24 s on 4 vCPUs (AMD EPYC)."]}}